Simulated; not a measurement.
{"formula": "LaCr(PO4)2", "space_group": "P-3", "property": "relaxed structure and formation energy", "method": {"name": "r²SCAN+U (U = 1 eV on Cr)", "program": "dft", "known_error": "On oxides and halides with a U in our tests, it missed measured formation enthalpies by 0.03 eV per atom and volumes by 1% on average. Its competing phases and elements may have used any of our builds. Put on one zero, their energies agreed within 0.13 meV per atom in nine of ten, but about one magnetic run in fifty ended in another state."}, "notes": ["A learned potential took the relaxation's first steps, and DFT finished it. No distortion of lower symmetry was looked for, except any that an order of spins or orbitals brings, so the crystal may be unstable against one.", "The hull is built from a list of measured and predicted phases of these elements, in the same method. Most of those were relaxed by a learned potential and then loosely by DFT, which in a few left the potential's cell as it was.", "The energies of the metals with a U, and of O₂, F₂ and Cl₂, each have a shift that is fitted to measured formation enthalpies.", "A label such as O1 counts that element's sites, in the structure's order.", "Our list of phases has no other structure of this formula, so none was compared.", "In our tests on oxides, the gap in r²SCAN with a U missed measured ones by 0.5 eV on average, and was about as often too wide as too narrow.", "r²SCAN+U can choose the wrong magnetic order, or give one to a crystal that really has none."], "caution": "Some of these results are doubtful; see the notes after them.", "values": {"formation_energy_eV_per_atom": -2.912, "energy_above_hull_meV_per_atom": 21, "band_gap_eV": 3.8, "gap_is_direct": false, "least_direct_gap_eV": 3.84, "density_g_per_cm3": 4.42, "volume_Å3_per_atom": 11.91, "magnetic_order": "ferromagnetic", "kind_of_order_is_decided_in_this_method": false, "net_moment_μB_per_formula_unit": 3.0, "dimensions_of_bonding": 3, "is_polar": false, "nearest_neighbours_Å": {"P–O": 1.53, "Cr–O": 1.96, "La–O": 2.66}, "neighbours": {"La": "12 O (6 at 2.66 and 6 at 2.83 Å) [LaO₁₂ cuboctahedron]", "Cr": "6 O at 1.96 Å [CrO₆ octahedron, angles 83 to 97°]", "P": "4 O (3 at 1.53 and 1 at 1.54 Å)", "O1": "1 P at 1.54 Å and 3 La at 2.83 Å", "O2": "1 P at 1.53 Å, 1 Cr at 1.96 Å (P–O–Cr 141°) and 1 La at 2.66 Å"}, "shortest_distances_of_other_pairs_Å": {"La–Cr": 3.46}, "lowest_mixture_of_other_formulas": [{"formula": "CrPO4", "space_group": "Imma", "share_of_atoms": 0.5, "formation_energy_eV_per_atom": -2.47, "structure_is_from": "the Materials Project"}, {"formula": "LaPO4", "space_group": "P2_1/c", "share_of_atoms": 0.5, "formation_energy_eV_per_atom": -3.397, "structure_is_from": "the Materials Project"}], "energy_above_that_mixture_meV_per_atom": 21}, "structure": {"cell": {"a": 4.886, "c": 6.914}, "sites": [["La", "1a", 0, 0, 0], ["Cr", "1b", 0, 0, 0.5], ["P", "2d", "1/3", "2/3", 0.2526], ["O", "2d", "1/3", "2/3", 0.0306], ["O", "6g", 0.0743, 0.3374, 0.3174]], "relaxed_in": "r²SCAN+U (U = 1 eV on Cr)", "before_relaxation": {"source": "a calculated one from the Alexandria database", "space_group": "P-3", "cell": {"a": 4.989, "c": 6.958}, "sites": [["La", "1a", 0, 0, 0], ["Cr", "1b", 0, 0, 0.5], ["P", "2d", "1/3", "2/3", 0.2474], ["O", "2d", "1/3", "2/3", 0.0256], ["O", "6g", 0.0888, 0.337, 0.313]]}}, "notes_on_the_results": {"notes": ["Another state ties with parallel spins, which are shown by convention.", "The lowest orders that were compared lie within 1 meV per magnetic atom of each other, so in this method the crystal would order only below about 10 K, if at all, unless other pairs of spins couple more strongly.", "Through its 12 O, La shares faces with 2 Cr, and edges with 6 La and 6 P. Through its 6 O, Cr shares faces with 2 La, and corners with 6 P. Through its 4 O, P shares edges with 3 La, and corners with 3 Cr.", "The formation energy is relative to double hcp La, Cr's fitted energy, black P (measured enthalpies usually start from red P or else from white P, which lies higher) and O₂'s fitted energy.", "The magnetic order is undecided, since the lowest states are too close to rank with confidence.", "The gap depends on the order: in r²SCAN+U and on the same k-points, another state, with opposed spins and no net moment, has a gap that is 0.13 eV wider.", "Occupations of the d shells' natural orbitals, out of 1 for each spin, with U = 1 eV on Cr: Cr, majority 0.98 × 3, 0.28 × 2 and minority 0.22 × 2, 0.09, 0.07 × 2.", "The band gap is indirect, from L to a point near k = (0.27, 0.08, 0.36). Both edges of the gap belong to the majority spin. The least direct gap within one spin lies at L. Here k is in the reciprocal axes of the conventional cell."]}, "run_times": {"relaxation_and_ground_state": ["The learned potential PET-OMat, first guess at the structure, which DFT may not use (12 atoms): 9 s on 4 vCPUs (AMD EPYC).", "r²SCAN+U single point, 5 runs (spin-polarised): from 8 s (12 atoms, 72 k-points) to 10 s (24 atoms, 50 k-points, light settings) on 4 vCPUs (AMD EPYC), summing to 43 s.", "r²SCAN+U single point, 4 runs (spin-polarised): from 8 s (24 atoms, 48 k-points, light settings) to 9 s (24 atoms, 144 k-points) on 16 vCPUs (AMD EPYC), summing to 34 s.", "r²SCAN+U relaxation (12 atoms, 72 k-points, spin-polarised, 7 steps): 8 s on 16 vCPUs (AMD EPYC).", "r²SCAN+U single point (12 atoms, 81 k-points, light settings): 9 s on 4 vCPUs (AMD EPYC).", "r²SCAN+U single point with band energies, 3 runs (12 atoms, 288 k-points, spin-polarised): from 9 s (bands at 15 k-points) to 13 s (bands at 91 k-points) on 16 vCPUs (AMD EPYC), summing to 32 s.", "Together these used 24 vCPU-minutes."]}}